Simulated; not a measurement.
{"formula": "HoMnSi", "space_group": "Pnma", "property": "Bader charges", "method": {"name": "r²SCAN, with Bader's analysis of the density", "program": "our DFT code", "known_error": "In our tests on ten compounds of lanthanides with 4f in the core, our DFT code's charge on the lanthanide was 0.03 to 0.08 e higher than VASP's, and no other element's differed by more."}, "notes": ["A Bader charge is not an oxidation state: in a salt it's usually smaller, and in an alloy it also counts how the atoms share the space.", "Our own script averages the atoms' charges, and gives any maximum of the density on a bond between two like atoms of a non-metal or metalloid to those atoms.", "Electrons between the atoms, as in an electride, count as an atom's unless the density has a maximum there.", "The remaining notes are on the crystal's structure and ground state.", "Ho is calculated as trivalent, with its 4f electrons held in the core, so their moment and levels are left out. Its PAW file is pslibrary's, regenerated with an added f projector that was set by agreement with VASP.", "r²SCAN can give a metal moments that are too large, or that the real one lacks, and can choose the wrong order.", "r²SCAN's large moments on Mn made several metals' volumes over 5% too large in our tests."], "caution": "The crystal's structure or ground state is in some doubt; see the notes after the results.", "structure": {"cell": {"a": 6.927, "b": 4.102, "c": 7.91}, "sites": [["Ho", "4c", 0.0179, 0.25, 0.1842], ["Mn", "4c", 0.1455, 0.25, 0.5628], ["Si", "4c", 0.2786, 0.25, 0.8857]], "relaxed_in": "r²SCAN", "starting_structure": "a calculated one from the Materials Project"}, "values": {"mean_charges_e": {"Ho": 1.46, "Mn": 0.15, "Si": -1.61}, "mean_basin_volumes_Å3": {"Ho": 16.6, "Mn": 15.7, "Si": 24.0}}, "ground_state": {"method": "r²SCAN", "program": "our DFT code", "energy_above_hull_meV_per_atom": 0, "magnetic_order_without_4f_moments": "antiferromagnetic"}, "notes_on_the_results": {"notes": ["The remaining notes are on the crystal's structure and ground state.", "Learned potentials relaxed some other structures of this formula and put them higher, and DFT didn't calculate them, so one may still be lower."]}, "run_times": {"this_property": ["Our DFT code, r²SCAN single point with Bader charges (12 atoms, 400 k-points, spin-polarised): 54 s on 16 vCPUs (AMD EPYC)."]}}